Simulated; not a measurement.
{"formula": "FeRhSe4", "space_group": "P2_1/c", "property": "electric field gradients and quadrupole couplings", "method": {"name": "r²SCAN", "program": "dft", "known_error": "In our tests on 74 crystals, none a known magnet or with a U, 83 quadrupole couplings lay typically 10% from the measured ones, but small ones can be far off, and in four salts with nearly degenerate d orbitals Fe's Mössbauer splittings were mostly 1.6 to 3 times too large."}, "notes": ["The gradients are for atoms at rest. Vzz is the tensor's principal value of largest size. A site's number counts its element's sites in the structure's order.", "The gradients are those of the magnetic state, whose order, uneven filling of the orbitals or slight distortion can give a site a gradient or an asymmetry that the structure's symmetry forbids. Where it makes a site's atoms differ, the largest is given.", "The remaining notes are on the crystal's structure and ground state.", "Without a U, r²SCAN can turn an insulating sulfide or selenide with moments into a metal, as r²SCAN did GaV₄S₈ in our tests, though most such metals had no gap in HSE06 either.", "r²SCAN can give a metal moments that are too large, or that the real one lacks, and can choose the wrong order."], "caution": "Some of these results are doubtful; see the notes after them.", "values": {"sites": {"Fe": {"Vzz_1e21_V_per_m2": -4.53, "asymmetry": 0.63, "Vzz_axis": "at 58° to its shortest bond (to Se)"}, "Rh": {"Vzz_1e21_V_per_m2": -3.65, "asymmetry": 0.79}, "Se1": {"Vzz_1e21_V_per_m2": 30.6, "asymmetry": 0.63}, "Se2": {"Vzz_1e21_V_per_m2": 26.0, "asymmetry": 0.56}}}, "structure": {"cell": {"a": 6.081, "b": 6.011, "c": 6.043, "beta": 89.41}, "sites": [["Fe", "2a", 0, 0, 0], ["Rh", "2d", 0.5, 0, 0.5], ["Se", "4e", 0.1196, 0.1191, 0.6186], ["Se", "4e", 0.3783, 0.6197, 0.6218]], "relaxed_in": "r²SCAN", "starting_structure": "a calculated one, made by putting other elements into a structure from the Materials Project or the Crystallography Open Database and relaxing it with the learned potential PET-OMat"}, "ground_state": {"method": "r²SCAN", "program": "dft", "energy_above_hull_meV_per_atom": 66, "magnetic_order": "antiferromagnetic"}, "notes_on_the_results": {"notes": ["By Löwdin's projections, Fe's d orbitals hold 6.64 electrons, and dxy + dx²−y² − (dxz + dyz)/2 − dz² is −0.23, with z along the axis of Vzz. These counts move charge from anions to cations, so they compare only between sites with like neighbours, and to about 0.03 electron. A positive imbalance makes Vzz more positive, but uneven p orbitals, which aren't counted, often outweigh it.", "At Rh, Se1 and Se2, a coarser mesh of k-points may change the gradient by up to a quarter, or by 0.04 × 10²¹ V/m² where it is small."]}, "run_times": {"this_property": ["r²SCAN single point with electric field gradients, 2 runs (12 atoms, spin-polarised): 2.9 min (392 k-points) and 6.0 min (896 k-points) on 16 vCPUs (Intel Xeon).", "r²SCAN single point (12 atoms, 392 k-points, spin-polarised): 3.5 min on 16 vCPUs (Intel Xeon).", "Together these used 3.3 vCPU-hours."]}}